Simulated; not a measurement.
{"formula": "SrAl2SiO3N2", "space_group": "P2_12_12_1", "property": "surface energy and band edges", "of": {"face": "(0 1 1)", "termination": "O, with SrO at 0.21 Å beneath it as cut"}, "method": {"name": "r²SCAN on a slab, with HSE06 for the band edges that are marked so", "program": "dft", "known_error": "In our tests on ten faces, ionisation energies were on average 0.4 eV off in HSE06 and 0.8 in r²SCAN, and up to 1.1 and 1.7 too low (MgO), and seven faces' affinities 0.3 and 0.4 eV off on average, and up to 0.9 and 1.2; the surface energy is untested."}, "notes": ["Those differ slightly, which adds to the error of any difference between the runs, and can by itself fail a check.", "The band edges are the crystal's own, and leave out the face's states in the gap.", "The cut parts a slightly buckled plane of atoms, and a face that ends in the whole plane can have very different values.", "The cut breaks 5.8 Al–O (1.74 to 1.77 Å), 2.9 Al–N (1.84 Å), 2.9 Sr–N (3.14 Å) and 2.9 Sr–O (2.71 Å) bonds per nm², besides 2.9 Sr–O (3.20 Å) contacts, for the two new faces together.", "The slab is bare and stoichiometric. A learned potential (PET-OMat) chose its cut and starting positions, from which r²SCAN relaxed it, with its middle held. A reconstruction may have been missed.", "The remaining notes are on the crystal's structure and ground state.", "The gap in r²SCAN is typically 20 to 30% too narrow, by our tests."], "values": {"surface_energy_J_per_m2": 2.02, "ionisation_energy_eV": 5.68, "electron_affinity_eV": 1.22, "ionisation_energy_hse06_eV": 6.28, "electron_affinity_hse06_eV": 0.99, "gap_at_face_eV": 3.07, "filled_surface_states_above_valence_top_eV": 0.47, "empty_surface_states_below_conduction_bottom_eV": 0.92, "tensile_surface_stress_averaged_over_directions_N_per_m": 0.4, "outer_atoms_move_out_from_slab_middle_A": {"O": -0.06}}, "structure": {"cell": {"a": 4.934, "b": 8.066, "c": 11.311}, "sites": [["Sr", "4a", 0.0155, 0.0429, 0.164], ["Al", "4a", 0.0032, 0.1632, 0.8382], ["Al", "4a", 0.0143, 0.4715, 0.0427], ["Si", "4a", 0.0031, 0.2979, 0.5747], ["O", "4a", 0.0452, 0.3466, 0.9169], ["O", "4a", 0.1276, 0.2084, 0.6955], ["O", "4a", 0.1517, 0.3689, 0.1679], ["N", "4a", 0.169, 0.9804, 0.9044], ["N", "4a", 0.21, 0.6565, 0.9922]], "relaxed_in": "r²SCAN", "starting_structure": "a calculated one from the Materials Project", "slab": {"atoms": 108, "thickness_A": 19.7, "surface_cell": {"a": 4.93, "b": 13.89, "gamma": 90.0}}}, "ground_state": {"method": "r²SCAN", "program": "dft", "energy_above_hull_meV_per_atom": 3, "magnetic_order": "none"}, "run_times": {"this_property": ["The learned potential PET-OMat, first guess at the structure, which DFT may not use (36 atoms): 9 s on 4 vCPUs (AMD EPYC).", "The learned potential PET-OMat, screening and relaxations of candidate slabs, 4 runs: from 96 s (at most 128 atoms, 1 face) to 9.7 min (at most 128 atoms, 11 faces) on 16 vCPUs (Intel Xeon), summing to 20 min.", "r²SCAN relaxation in a fixed cell, 8 runs (8 k-points, cell with vacuum): from 19 s (36 atoms, 5 steps) to 1.7 min (108 atoms, 6 steps) on 16 vCPUs (AMD EPYC), summing to 8.6 min.", "r²SCAN single point, 11 runs (cell with vacuum): from 12 s (72 atoms, 3 k-points) to 62 s (108 atoms, 10 k-points) on 16 vCPUs (AMD EPYC), summing to 6.4 min.", "r²SCAN single point, 4 runs (36 atoms): from 27 s (6 k-points, cell with vacuum) to 41 s (40 k-points) on 4 vCPUs (AMD EPYC), summing to 2.3 min.", "r²SCAN single point with band energies, 4 runs (cell with vacuum): from 99 s (72 atoms, 15 k-points, bands at 22 k-points) to 2.9 min (108 atoms, 10 k-points, bands at 18 k-points) on 16 vCPUs (AMD EPYC), summing to 9.4 min.", "r²SCAN single point with band energies, 2 runs (36 atoms, bands at 1 k-point): 16 s (18 k-points) and 24 s (30 k-points) on 4 vCPUs (AMD EPYC).", "HSE06 single point (36 atoms, 18 k-points): 28 s on 16 vCPUs (AMD EPYC).", "HSE06 single point, 4 runs (cell with vacuum): from 4.2 min (36 atoms, 6 k-points) to 22 min (72 atoms, 6 k-points) on 16 vCPUs (AMD EPYC), summing to 63 min.", "Together these used 29 vCPU-hours.", "These runs were for 4 cuts of its faces together."]}}